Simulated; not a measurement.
{"film": "amorphous InGaZnO₄", "defect": "one added H", "series": "Added H atoms in amorphous InGaZnO₄, from site to site", "method": "Plane-wave PAW DFT in our DFT code, at the one k-point (¼, ¼, ¼) and at the film's own fixed lattice. r²SCAN found the structures, with the middle of a smooth cutoff at 330 eV in the searches and then at 540 eV. HSE06, DD-PBE0 and HISS are single points at those structures, at 510 eV. DD-PBE0 has 1/ε∞ = 0.276 of exact exchange, by the film's calculated ε∞, and HISS is a double range-separated hybrid. An even number of electrons was relaxed without spin, and then tested for a lower magnetic state in r²SCAN, but in the hybrids only at saddles with a narrow gap. \"HSE06, relaxed\" is no single point, but has each structure converged again in HSE06. At each charge DFT relaxed starting structures about the site, and for a full shell that stayed there a learned potential proposed more. The lowest form at the site was taken, which needn't be the lowest in the cell. Where hops were searched, it then settled, step by step, into any lower minimum that it reaches with its electrons kept, either over less than 0.2 eV or, if that minimum is no hop away, by a way no higher than its lowest hop. Values are for the settled form unless they say otherwise. H was searched throughout one sphere, of radius 3.5 Å about an O, so its forms lie at different places. At +1 it's a hydroxyl. At −1 it was searched as H⁻ on metal, and separately as a hydroxyl beside two electrons that metals trap within 4.2 Å of the H, and a level takes the lower of those in each method unless it says otherwise. That second search mostly began by drawing two metals together as the O between them made way. It had no learned potential, hops or settling, so how fast its form arises is unknown, and charge 0 wasn't started from it. A formation energy has the Fermi level at the conduction edge, counts O from ½O₂ and H from ½H₂ at rest, and has Kumagai and Oba's correction for a charge's images. A level (q/q′) is the Fermi level at which those charges tie. Levels are counted from the same method's conduction edge in the perfect cell, with its atoms at rest, so a negative one is in the gap and a positive one in the band. That edge is at Γ, from a 2×2×2 mesh. Electrons that spread over more than a quarter of the atoms are the band's, and give no value. Atoms' shares and charges, lengths and harmonic wavenumbers are r²SCAN's. A free energy adds the ideal gas and three modes for each atom that comes or goes, and no other change in the film's vibrations or edges. To see whether the glass itself had relaxed, each full shell's form was undone, with any missing O put back in the best of up to 25 holes. A form one hop away wasn't, and may include such a gain. It's the end of one of the lowest few hops, and others may end lower. In, Ga and Zn count as bonded to O within 2.65, 2.35 and 2.5 Å, and to H within 2.45, 2.2 and 2.25. A bond to O is broken or made if it passes that by 0.15 Å on both sides. Coordinates are in Å from the O, the vacant site, the H or the middle of two H.", "film's_making": "The film is modelled by 8 cubic, periodic and stoichiometric cells of 168 atoms, with no surface and no hydrogen of their own. A learned potential cooled each from a melt, at 10 K/ps from 1,900 to 700 K, at no pressure. r²SCAN relaxed the cells to zero pressure, though a cube keeps a shear stress of about 1 GPa, and aged them: it put a vacancy (neutral, and +2) or a proton at each O, or a hydride beside each metal atom, relaxed, undid that and relaxed again, and kept any form that was over 0.04 eV lower with no O–O or metal–metal bond. A wider search can still find lower ones. A sputtered or ALD film isn't made so, and its structure may differ.", "known_errors": "At 34 sites r²SCAN's search was repeated with twice the effort and another seed. Of their 60 forms, 49 kept their energy within 0.05 eV. Seven came out lower, by up to 0.4 eV (about 30% of r²SCAN's gap), and four higher, by up to 0.75. Forms in five compositions were relaxed again in cells eight times as large, in r²SCAN at the lower cutoff and with no new search. Some bare vacancies then gave their electrons to the band, and fell by 0.4 to 1.5 eV (30% of r²SCAN's gap or more), so the small cell can hold forms that a film wouldn't. They were all three neutral ones whose filled level lay within 0.3 eV of the conduction edge, three of 13 from there to 0.7, and seven of nine at +1 within 0.6, but none of 13 deeper forms. With electrons kept at the defect, 39 levels moved by 0.05 eV (root mean square; 4% of that gap), and 81 formation energies by 0.06, but 20 others, in which more than five atoms move over 0.5 Å, by 0.18 (15%). At the same structures, 16 r²SCAN levels differed in VASP by 0.04 eV, and 40 formation energies by 0.07 (root mean squares; 3 and 5% of the gap). From each method's conduction edge, 29 levels lay on average 0.57 eV higher in r²SCAN than in the RPA with G₀W₀'s edge, and 0.40 higher in HSE06 (19 and 14% of G₀W₀'s gap). DD-PBE0's and HISS's differed from the RPA's by 2 and 5% of it (root mean squares), though their gaps are 17% wider. Those tests were made before the hydroxyl was searched at −1. With about twice the starts its energy stayed within 0.05 eV at 17 of 24 sites, fell at six, by up to 0.3 eV (about 25% of r²SCAN's gap), and rose at one, by 0.4. A site then also starts from the whole cell's other minima, which lowered about one in eight, by a median of 0.3 eV and up to 1.2. Others may be missed by as much. In cells eight times as large, 20 forms with two electrons trapped beside one H were relaxed again too. Five of the nine whose filled level lay over r²SCAN's conduction edge or within 0.3 eV of it gave them to the band, but none of 11 deeper ones. With their electrons kept, their levels moved by 0.05 eV (root mean square; 3% of r²SCAN's gap). With the hydroxyl, 13 r²SCAN levels differed in VASP by 0.02 eV (2% of the gap), and 11 lay on average 0.57 eV over the RPA's, HSE06's 0.36 over, DD-PBE0's 0.04 under and HISS's 0.06 over (19, 12, 1 and 2% of G₀W₀'s gap). The correction for images puts its whole charge at the H, which by a model of two point charges lowers its level by about 0.02 eV.", "lab_check": "We found no measured thermodynamic level or formation energy of this defect in an amorphous film, so those and their trends with composition are unchecked. r²SCAN and HSE06 make H a shallow donor in crystalline ZnO, In₂O₃ and β-Ga₂O₃, as H or muonium is observed to be, while DD-PBE0 and HISS put its (+1/−1) level 0.3 eV under β-Ga₂O₃'s conduction edge. In dense amorphous InGaZnO₄ each method makes the lowest H⁺ stabler than the lowest H⁻ up to the conduction edge, in all eight cells, and in HSE06 no neutral atom was stable at any of 58 sites, as measured carriers and muons imply. A hydroxyl beside two trapped electrons, which was searched after that check, is stabler than the cell's lowest H⁺ at the edge in one of them in DD-PBE0 and HISS, and in none in r²SCAN or HSE06. With no bar set, H⁻'s filled level there (at the 50 or so sites where it stood out from the valence band) was on average 27% shallower in HSE06 than a measured state that grows with H but may be OH's, and 3 to 6% deeper in HISS and DD-PBE0. Five of hydrogen's harmonic wavenumbers in crystalline ZnO and In₂O₃ were 5.3% from measured ones in r²SCAN (root mean square, with the stretches' anharmonicity taken out), which just misses our bar of 5%. HSE06's gap of amorphous InGaZnO₄ is 21% under measured ones, and DD-PBE0's and HISS's are 8 to 9% over.", "cell": {"atoms": "In24 Ga24 Zn24 O96", "side_Å": 12.93, "film's_density_g/cm³": 5.84}, "site": "cell 2, site 89, an O that was chosen at random, apart from its cell's others", "cell's_gap_eV": {"r²SCAN": 1.43, "HSE06": 2.58, "DD-PBE0": 3.53, "HISS": 3.49, "HSE06, relaxed": 2.64}, "calculated_static_permittivity_in_the_correction": 13.1, "charges": [{"charge": "+1", "starting_structures": "59, of which 14 went to another place or bonding", "hydrogen_is": "a hydroxyl", "hydrogen": [{"nearest_O_Å": 0.979, "next_O_Å": 1.81, "between_those_O_Å": 2.55, "nearest_O's_metals": "Zn at 1.93 Å (4 O), In at 2.13 Å (6 O), Zn at 2.17 Å (5 O)", "Bader_charge_e": 0.61}], "from_the_chosen_site_Å": 3.39, "film's_change": {"furthest_move": "O by 1.20 Å", "move_over_0.5_Å": "5 O, 4 Zn, 2 In and 1 Ga", "bonds_broken": "1 In–O, 2 Ga–O and 2 Zn–O", "bonds_made": "1 In–O, 2 Ga–O and 4 Zn–O"}, "atoms_within_3.5_Å_xyz": "H 0.00 0.00 0.00; O 0.08 -0.34 0.91; O -1.28 -0.28 -1.24; Zn -1.37 -1.75 0.12; O 1.80 -0.38 -1.36; Zn -0.33 1.15 2.07; In 1.93 -1.37 0.73; Ga -1.91 1.44 -1.25; Ga 1.16 0.95 -2.42; O -1.08 2.65 -0.06; O 0.43 -3.06 0.26; O -0.24 2.20 -2.30; O -2.66 -1.06 1.64; O 1.06 2.39 2.23; O 3.24 0.17 1.20", "H's_wavenumbers_cm⁻¹": [3469, 1032, 795], "formation_energy_eV": {"r²SCAN": -0.68, "HSE06": -0.5, "DD-PBE0": -0.12, "HISS": -0.24, "HSE06, relaxed": -0.46}, "of_which_the_images'_correction_in_r²SCAN_eV": 0.08}, {"charge": "0", "searched_without": "any start from the hydroxyl beside trapped electrons, which with one electron may be a form too, and the lowest", "starting_structures": "2, of which 1 trapped their charge elsewhere in the film and 1 gave electrons to the conduction band", "no_form": "r²SCAN found none here, and the hybrids weren't tried."}, {"charge": "−1", "searched_as": "H⁻ on metal", "starting_structures": "46, of which 12 went to another place or bonding and 4 gave electrons to the conduction band", "hydrogen_is": "H on metal", "hydrogen": [{"nearest_O_Å": 2.698, "its_metals": "Zn at 1.62 Å (3 O), In at 1.90 Å (5 O)", "Bader_charge_e": -0.44}], "from_the_chosen_site_Å": 3.27, "film's_change": {"furthest_move": "O by 1.84 Å", "move_over_0.5_Å": "5 O, 3 Zn, 2 In and 1 Ga", "bonds_broken": "2 In–O, 1 Ga–O and 2 Zn–O", "bonds_made": "2 In–O, 2 Ga–O and 3 Zn–O"}, "atoms_within_3.5_Å_xyz": "H 0.00 0.00 0.00; Zn -0.66 1.14 0.95; In 1.52 -1.09 -0.31; Zn -1.59 -1.61 -0.99; O -1.44 -0.12 -2.28; O -2.63 -0.87 0.39; O 1.50 -0.23 -2.36; O 0.66 2.54 1.21; O 0.04 -2.80 -0.70; O -0.95 0.01 2.74; O 1.48 -1.83 1.74; O 2.92 0.35 0.20; O -2.39 1.87 1.24; O -1.51 2.87 -1.13; Ga -2.38 -1.20 2.23; Ga -2.29 1.50 -2.15", "H's_wavenumbers_cm⁻¹": [1737, 791, 575], "formation_energy_eV": {"r²SCAN": 0.76, "HSE06": 0.68, "DD-PBE0": 0.28, "HISS": 0.34, "HSE06, relaxed": 0.66}, "of_which_the_images'_correction_in_r²SCAN_eV": 0.11}, {"charge": "−1", "searched_as": "a hydroxyl beside two trapped electrons", "starting_structures": "92, of which 30 gave electrons to the conduction band, 26 went to another place or bonding and 2 trapped their charge elsewhere in the film", "hydrogen_is": "a hydroxyl", "hydrogen": [{"nearest_O_Å": 1.003, "next_O_Å": 1.57, "between_those_O_Å": 2.55, "nearest_O's_metals": "Ga at 1.89 Å (4 O), Ga at 1.92 Å (4 O)", "Bader_charge_e": 0.62}], "trapped_electrons": {"of_the_highest_filled_level": "In with 3 O has 22% (and gains 0.69 e), Zn with 4 O has 19% (and gains 0.40 e)", "closest_of_those_metals": "In–Zn at 2.56 Å, against 3.29 in the perfect film"}, "from_the_chosen_site_Å": 2.62, "film's_change": {"furthest_move": "O by 2.09 Å", "move_over_0.5_Å": "6 O, 2 In, 2 Zn and 2 Ga", "bonds_broken": "4 In–O, 3 Ga–O and 3 Zn–O", "bonds_made": "1 In–O, 4 Ga–O and 2 Zn–O"}, "atoms_within_3.5_Å_xyz": "H 0.00 0.00 0.00; O -0.72 -0.60 -0.37; O 1.03 0.72 0.95; Ga 0.14 -1.27 -1.95; In -0.36 -0.11 2.38; Ga -2.39 0.27 -0.23; O 1.74 -0.32 -1.74; O 0.27 2.04 -1.60; Ga 1.29 2.28 -0.05; O -2.09 0.75 1.52; In 2.73 -0.53 1.24; O -0.82 -2.14 2.40; O -1.44 -1.17 -2.83; Ga 1.56 1.30 -2.75; O 0.78 -2.96 -1.60", "H's_wavenumbers_cm⁻¹": [2931, 1292, 1003], "trapped_electrons'_Kohn–Sham_level_eV": {"r²SCAN": -0.45, "HSE06": -1.08, "DD-PBE0": -1.93, "HISS": -1.61, "HSE06, relaxed": -1.14}, "formation_energy_eV": {"r²SCAN": 0.87, "HSE06": 0.61, "DD-PBE0": 0.2, "HISS": 0.24, "HSE06, relaxed": 0.58}, "of_which_the_images'_correction_in_r²SCAN_eV": 0.1, "relaxed_at_+1,_in_r²SCAN_at_the_lower_cutoff": {"over_the_form_given_at_+1_eV": 0.83, "film's_furthest_atom_from_its_first_place_Å": 1.94}}], "level_(+1/−1)_from_the_conduction_edge_eV": {"r²SCAN": 0.72, "HSE06": 0.56, "DD-PBE0": 0.16, "HISS": 0.24, "HSE06, relaxed": 0.52}, "that_level_with_each_form_at_−1_eV": {"searched as H⁻ on metal": {"r²SCAN": 0.72, "HSE06": 0.59, "DD-PBE0": 0.2, "HISS": 0.29, "HSE06, relaxed": 0.56}, "searched as a hydroxyl beside two trapped electrons": {"r²SCAN": 0.78, "HSE06": 0.56, "DD-PBE0": 0.16, "HISS": 0.24, "HSE06, relaxed": 0.52}}, "stable_charge_at_the_conduction_edge,_before_any_hop": {"r²SCAN": "+1", "HSE06": "+1", "DD-PBE0": "+1", "HISS": "+1", "HSE06, relaxed": "+1"}, "those_methods_agree_on_it": true, "notes": ["In the second form at −1, the film doesn't go back once the defect is undone, but in r²SCAN stays 0.53 eV over where it began."], "note_on_the_runs": "A run of rough relaxations has up to four, with the time of all and the steps of the longest.", "run_times": ["rough r²SCAN relaxations of a search, in our DFT code, 57 runs (168 to 169 atoms): 65 to 2,783 s each on 4 vCPUs (AMD EPYC, Intel Xeon).", "relaxations with a learned potential, and not DFT, 2 runs (169 atoms): 7 s each on one shared H100.", "rough r²SCAN relaxations of a search, in our DFT code, 3 runs (168 to 169 atoms): 49 to 96 s each on 8 vCPUs (AMD EPYC).", "r²SCAN relaxation and single point, in our DFT code, 7 runs (168 to 169 atoms): 148 to 511 s each on 8 vCPUs (AMD EPYC, Intel Xeon).", "single points in HSE06, DD-PBE0, HISS, with the search for lower states, in our DFT code, 4 runs (168 to 169 atoms): 42 to 56 s each on one H100.", "HSE06 relaxation and single point, in our DFT code, 2 runs (168 to 169 atoms): 24 to 28 s each on one H200.", "r²SCAN force constants by finite differences, in our DFT code, 3 runs (169 atoms): 235 to 508 s each on 8 vCPUs (AMD EPYC, Intel Xeon).", "HSE06 relaxation and single point, in our DFT code, 2 runs (169 atoms): 32 to 42 s each on one H100.", "the molecule H₂ in each method, in our DFT code (2 atoms): 114 s on 8 vCPUs (AMD EPYC).", "single points in r²SCAN, HSE06, DD-PBE0, HISS, with the search for lower states, in our DFT code (168 atoms): 114 s on one H200.", "single points in HSE06, with the search for lower states, in our DFT code (168 atoms): 34 s on one H200."]}